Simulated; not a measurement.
{"formula": "Ba2NpO5", "space_group": "C2/c", "property": "altermagnetism and spin splitting", "method": {"name": "r²SCAN+U (U = 1 eV on Np)", "program": "dft", "known_error": "Its classing of a given order agreed with a second analysis for all 137 antiferromagnets in our tests, and r²SCAN overstated the largest splitting by 40% in the one metal that we set against photoemission (Yang et al., arXiv:2405.12575)."}, "notes": ["These values belong to the calculated collinear order, which may well not be the real one, and another order would have others.", "In the calculated order, spins are opposed in all of the Np–Np pairs at 4.22 Å and in none at 5.97 Å. The real crystal's pattern can be another.", "The remaining notes are on the crystal's structure and ground state.", "The moments on neptunium are the spins alone, without the orbital moment, which opposes the spin and is usually as large or larger. The real moments on neptunium, and their order, may be quite different, or they may vanish.", "With spin–orbit coupling a gap in r²SCAN+U is usually too narrow, so it needn't be nearer the real one than the gap without.", "r²SCAN+U can choose the wrong magnetic order, or give one to a crystal that really has none."], "caution": "Some of these results are doubtful; see the notes after them.", "values": {"is_altermagnet": true, "largest_spin_moment_within_a_sphere_μB": 1.01, "wave_type": "d", "mean_splitting_in_the_top_1_eV_of_filled_states_eV": 0.024, "mean_splitting_in_the_bottom_1_eV_of_empty_states_eV": 0.015, "largest_splitting_in_those_filled_states_eV": 0.133, "is_clearly_below_other_sorts_of_order": false, "best_other_order_less_best_altermagnet_meV_per_magnetic_atom": -0.1}, "structure": {"cell": {"a": 12.176, "b": 5.971, "c": 8.443, "beta": 109.88}, "sites": [["Ba", "8f", 0.1666, 0.4651, 0.3317], ["Np", "4a", 0, 0, 0], ["O", "4e", 0, 0.1106, 0.25], ["O", "8f", 0.1279, 0.2198, 0.0335], ["O", "8f", 0.1288, 0.2358, 0.5926]], "relaxed_in": "r²SCAN+U (U = 1 eV on Np)", "starting_structure": "a calculated one from the Alexandria database"}, "ground_state": {"method": "r²SCAN+U", "program": "dft", "energy_above_hull_meV_per_atom": 0, "magnetic_order": "antiferromagnetic"}, "notes_on_the_results": {"notes": ["It is an altermagnet, of d-wave type. No translation or inversion takes one spin's atoms to the other's, but a twofold rotation does. So the two spins' bands are split, with a sign that changes across two surfaces through Γ. Of the orders that were searched, the best that isn't an altermagnet lies within 0.5 meV per Np of it, which is too close to rank. That compares the best order of each sort on the structure and k-points of the search's rougher runs, and so leaves out what each gains by relaxing. The two oppose about the same shares of the near pairs of spins, so a list of orders by those shares may show them as one. An order that alternates from cell to cell is no altermagnet. For each of the 5 distinct ways to double the cell, the one that is most like this order was also run, with no atom moved from this order's own relaxed structure. The lowest of those, which alternates across the (100) planes, lies within 0.5 meV per Np of it, which is too close to rank. The energy that is given for the best other order counts the lowest of the doubled cells too.", "The splittings leave out spin–orbit coupling, and are between each band and the same band of the other spin at its k-point. A mean splitting is over a mesh of 251 k-points that is skewed to keep off the planes where symmetry allows no splitting. The largest splitting found in the top 1 eV of the filled states is 0.13 eV, between −0.17 and −0.04 eV from the valence top, at the zone-boundary point k = (0.5, 0.5, −0.5). Bands are paired in order of energy, which understates a splitting where they cross. Here k is in the reciprocal axes of the conventional cell."]}, "run_times": {"this_property": ["r²SCAN+U single point with band energies (16 atoms, 162 k-points, bands at 125 k-points, spin-polarised): 2.6 min on 16 vCPUs (Intel Xeon).", "r²SCAN+U single point, 6 runs (spin-polarised): from 69 s (16 atoms, 120 k-points) to 3.3 min (32 atoms, 60 k-points) on 16 vCPUs (Intel Xeon), summing to 13 min.", "Together these used 4.3 vCPU-hours."]}}